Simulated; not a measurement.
{"formula": "VFeP", "space_group": "Pnma", "property": "electric field gradients and quadrupole couplings", "method": {"name": "r²SCAN", "program": "dft", "known_error": "In our tests on 74 crystals, none a known magnet or with a U, 83 quadrupole couplings lay typically 10% from the measured ones, but small ones can be far off, and in four salts with nearly degenerate d orbitals Fe's Mössbauer splittings were mostly 1.6 to 3 times too large."}, "notes": ["The gradients are for atoms at rest. Vzz is the tensor's principal value of largest size. A coupling is the size of eQVzz/h, for the isotope's tabulated quadrupole moment Q (Stone, IAEA, INDC(NDS)-0833, 2021).", "The gradients are those of the magnetic state, whose order, uneven filling of the orbitals or slight distortion can give a site a gradient or an asymmetry that the structure's symmetry forbids. Where it makes a site's atoms differ, the largest is given. An NQR line leaves out the hyperfine field of that order, which would split it."], "caution": "Some of these results are doubtful; see the notes after them.", "structure": {"cell": {"a": 5.855, "b": 3.486, "c": 6.623}, "sites": [["V", "4c", 0.0234, 0.25, 0.1761], ["Fe", "4c", 0.1428, 0.25, 0.5628], ["P", "4c", 0.2707, 0.25, 0.8782]], "relaxed_in": "r²SCAN", "starting_structure": "a calculated one from the Materials Project"}, "values": {"sites": {"V": {"Vzz_1e21_V_per_m2": -3.13, "asymmetry": 0.04, "Vzz_axis": "towards a neighbouring Fe", "isotope": "51V", "quadrupole_coupling_size_MHz": 3.93, "highest_NQR_line_MHz": 0.842}, "Fe": {"Vzz_1e21_V_per_m2": -2.01, "asymmetry": 0.53}, "P": {"Vzz_1e21_V_per_m2": 1.18, "asymmetry": 0.13}}}, "ground_state": {"method": "r²SCAN", "program": "dft", "energy_above_hull_meV_per_atom": 0, "magnetic_order": "antiferromagnetic"}, "notes_on_the_results": {"notes": ["By Löwdin's projections, V's d orbitals hold 4.06 electrons, and dxy + dx²−y² − (dxz + dyz)/2 − dz² is −0.13, with z along the axis of Vzz. These counts move charge from anions to cations, so they compare only between sites with like neighbours, and to about 0.03 electron. A positive imbalance makes Vzz more positive, but uneven p orbitals, which aren't counted, often outweigh it.", "At Fe and P, a coarser mesh of k-points may change the gradient by up to a quarter, or by 0.04 × 10²¹ V/m² where it is small.", "The remaining notes are on the crystal's structure and ground state.", "Learned potentials relaxed some other structures of this formula and put them higher, and DFT didn't calculate them, so one may still be lower.", "DFT often gives a metal weak moments that the real one lacks, so this one's may not be real."]}, "run_times": {"this_property": ["r²SCAN single point with electric field gradients, 2 runs (12 atoms, spin-polarised): 1.8 min (600 k-points) and 2.5 min (1,344 k-points) on 16 vCPUs (AMD EPYC).", "r²SCAN single point (12 atoms, 600 k-points, spin-polarised): 2.1 min on 16 vCPUs (AMD EPYC).", "Together these used 1.7 vCPU-hours."]}}